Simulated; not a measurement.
{"material": "R-3m LiPb(01-12) on Pm-3m Ti₃InN(110)", "family": "joints between two conductors", "design": {"substrate": "Ti3InN", "film": "LiPb", "fit": 1}, "method": "One abrupt interface between two stoichiometric slabs in vacuum, at 0 K, with the film strained to the substrate. Indices are on the axes of each space group's standard setting. Each crystal was relaxed beforehand in r²SCAN+rVV10 in VASP. The learned potential PET-MAD ranked its faces and endings, and with D3 chose the arrangement, and but for magnetic metals and some other magnets set the film's thinning and inner displacements and each slab's far face, which DFT holds as they are. r²SCAN+rVV10 in our DFT code (PAW, 480 eV, dipole correction) relaxed up to 6 Å on each side of the interface, and the same atoms of each slab alone, for up to three pairs of endings. The values are those of the pair with the highest work of separation less the cost of its two cuts, which is the potential's less what the bare slabs gain in DFT.", "check_against_measurements": {"summary": "The works were compared with published values for 30 pairs. The 6 pairs of solid elements, whose values rest on estimated surface energies, were 0.27 J/m² off (root mean square), but the 24 of a metal on a carbide, nitride or boride, mostly measured as liquid drops and then raised by 28% (the median by which the solid metals' calculated surface energies exceed their liquids' measured surface tensions), were 1.3 J/m² too high on average, and their differences hardly beat predicting none (1.15 against 1.26 J/m²). The work functions of 41 faces, nearly all of elements, were 0.31 eV off, and 0.11 eV too low on average. Works between other compounds, and the distance, are unchecked. About a fifth of the library was added after this comparison: most of its magnets, ordered alloys and semimetals, every crystal of over 24 atoms, and those with Pr, Nd or a noble gas.", "properties": {"work of separation": {"bar": "missed, with an error in a change of 1.18 J/m², against a bar of 0.45 and 1.44 for predicting no change", "least_change_taken_as_resolved": "1.45 J/m²"}, "contact potential": {"bar": "missed, with an error in a change of 0.41 eV, against a bar of 0.30 and 0.82 for predicting no change", "least_change_taken_as_resolved": "0.45 eV"}}}, "warnings": ["Nothing tests how far the two crystals would react in time, or whether this interface could be grown. Other faces, endings or oxygen contents can give very different values."], "caution": "Some of these results are doubtful; see the notes after them.", "substrate": {"formula": "Ti3InN", "space_group": "Pm-3m", "lattice_lengths_A": [4.179, 4.179, 4.179], "face": "(110)", "cells_in_the_ending": 1, "outer_planes_before_relaxing": "Ti₂, TiInN at 1.5 Å, Ti₂ at 3.0 Å", "on_the_relaxed_bare_face": "each element's outermost atom lies at a depth of 0.0 Å for Ti, 1.2 Å for In and 1.5 Å for N", "bare_work_function_eV": 3.48}, "film": {"formula": "LiPb", "space_group": "R-3m", "lattice_lengths_A": [4.973, 4.973, 6.115], "face": "(01-12)", "cells_in_the_ending": 1, "outer_planes_before_relaxing": "LiPb, LiPb at 2.5 Å", "on_the_relaxed_bare_face": "each element's outermost atom lies at a depth of 0.0 Å for Li and 0.2 Å for Pb", "note": "The lattice lengths are the unstrained crystal's, and the bare levels the strained film's.", "bare_work_function_eV": 3.67}, "fit": "3 cells of LiPb(01-12) on 2 of Ti₃InN(110), with [2-201] along [1-10], in 49.4 Å² and 70 atoms; the film is strained by −3.0% and −3.1% in the plane and +3.4% along its normal", "values": {"work_of_separation_J_per_m2": 2.42, "shortest_distance_across_A": 2.89, "contact_potential_eV": 0.19}, "standard_errors": {}, "definitions": {"work_of_separation_J_per_m2": "The energy to part the interface into two relaxed slabs, with the film still strained.", "shortest_distance_across_A": "The shortest distance between an atom of the substrate and one of the film.", "contact_potential_eV": "The film's work function less the substrate's, on the bare faces that join."}, "search": ["the learned potential PET-MAD, with D3's dispersion, relaxed 30 placings of 3 pairs of endings, and has a work of separation of 2.55 J/m² for this one", "Ti₃InN ends, before relaxing and in one cell of its face, in Ti₂, TiInN at 1.5 Å, Ti₂ at 3.0 Å", "LiPb ends, before relaxing and in one cell of its face, in LiPb, LiPb at 2.5 Å"], "other_endings": ["in the same DFT with Ti₃InN ending in Ti, TiInN at 1.5 Å, Ti₂ at 3.0 Å (the cut goes through a plane of Ti₂, and leaves it partly filled, with Ti), which ranks 0.68 J/m² behind: contact potential +0.51 eV and work of separation 1.74 J/m², with a bare work function of 3.16 eV for Ti₃InN and Li–N nearest across (its joined cell's furthest atom, of Li, moved 2.02 Å; less sure, for a rearranged joined cell and the start of a reaction or of mixing)", "in the same DFT with Ti₃InN ending in TiInN, Ti₂ at 1.5 Å, TiInN at 3.0 Å, which ranks 0.93 J/m² behind: contact potential −0.19 eV and work of separation 1.49 J/m², with a bare work function of 3.86 eV for Ti₃InN and Li–N nearest across (its joined cell's furthest atom, of Li, moved 1.46 Å; less sure, for a rearranged joined cell)"], "bonding": "shortest distance across 2.89 Å (Pb–Ti, the film's atom first); contacts within 1.17 times their covalent radii and 0.7 Å of both atoms' shortest: Pb–Ti 24.3 per nm² at 2.89–3.01 Å, Li–Ti 12.1 per nm² at 3.03–3.12 Å", "structure": {"cell_A": [[0.0, 5.909, 0.0], [-8.357, 0.0, 0.0], [0.0, 0.0, 35.84]], "symbols": "Ti In N Ti Ti Ti In N Ti Ti Ti In N Ti Ti Ti In N Ti Ti Ti In N Ti Ti Ti In N Ti Ti Ti In N Ti Ti Ti In N Ti Ti Li Pb Li Pb Li Pb Li Pb Li Pb Li Pb Li Pb Li Pb Li Pb Li Pb Li Pb Li Pb Li Pb Li Pb Li Pb", "substrate_atoms": 40, "positions_from_the_learned_potential_A": [[-4.18, 2.95, 6.51], [-4.18, 0.01, 6.64], [-2.08, 2.96, 6.75], [-2.09, 1.42, 7.97], [-2.09, 4.49, 7.98], [-4.19, 5.91, 9.5], [-4.18, 2.96, 9.52], [-2.1, 0.0, 9.51], [-2.09, 4.44, 10.99], [-2.09, 1.47, 11.0], [-4.19, 2.95, 12.47], [-4.18, 5.91, 12.44], [-2.09, 2.96, 12.42], [-2.09, 1.51, 13.9], [-2.09, 4.4, 13.91], [-4.19, 0.0, 15.36], [-4.21, 2.96, 15.48], [-2.09, 0.0, 15.29], [-2.09, 4.49, 16.77], [-2.09, 1.43, 16.77], [-0.0, 2.95, 6.51], [-8.36, 0.01, 6.64], [-6.26, 2.96, 6.75], [-6.27, 1.42, 7.97], [-6.27, 4.49, 7.98], [-0.01, 5.91, 9.5], [-8.36, 2.96, 9.52], [-6.27, 0.0, 9.51], [-6.27, 4.44, 10.99], [-6.27, 1.47, 11.0], [-8.35, 2.95, 12.47], [-8.35, 5.91, 12.44], [-6.27, 2.96, 12.45], [-6.27, 1.48, 13.94], [-6.27, 4.42, 13.95], [-8.35, 5.91, 15.36], [-8.33, 2.96, 15.48], [-6.27, 0.0, 15.42], [-6.27, 4.53, 16.97], [-6.27, 1.4, 16.97], [-3.5, 3.96, 29.33], [-3.5, 1.01, 29.32], [-2.1, 0.03, 26.74], [-4.88, 4.95, 26.83], [-3.49, 3.96, 24.22], [-3.49, 1.0, 24.22], [-2.09, 0.03, 20.44], [-4.72, 4.87, 21.82], [-3.57, 2.97, 18.93], [-4.04, 0.01, 18.36], [-6.28, 0.03, 29.33], [-6.28, 2.98, 29.32], [-4.88, 2.0, 26.74], [-7.67, 1.01, 26.83], [-6.27, 0.02, 24.22], [-6.27, 2.97, 24.22], [-4.84, 1.9, 21.74], [-7.82, 1.11, 21.81], [-6.27, 0.01, 19.79], [-6.26, 2.96, 19.48], [-0.71, 2.0, 29.33], [-0.71, 4.95, 29.32], [-7.67, 3.97, 26.74], [-2.1, 2.98, 26.83], [-0.7, 1.99, 24.22], [-0.7, 4.94, 24.22], [-7.69, 4.07, 21.73], [-2.09, 2.98, 21.69], [-0.6, 2.96, 18.94], [-0.14, 0.0, 18.36]], "relaxed_positions_A": [[-4.18, 2.95, 6.51], [-4.18, 0.01, 6.64], [-2.08, 2.96, 6.75], [-2.09, 1.42, 7.97], [-2.09, 4.49, 7.98], [-4.19, 5.91, 9.5], [-4.18, 2.96, 9.52], [-2.1, 0.0, 9.51], [-2.09, 4.44, 10.99], [-2.09, 1.47, 11.0], [-4.18, 2.95, 12.49], [-4.18, 5.91, 12.45], [-2.09, 2.96, 12.45], [-2.09, 1.49, 13.91], [-2.09, 4.43, 13.91], [-4.2, 0.01, 15.34], [-4.21, 2.96, 15.54], [-2.09, 0.01, 15.36], [-2.09, 4.47, 16.78], [-2.09, 1.45, 16.78], [-0.0, 2.95, 6.51], [-8.36, 0.01, 6.64], [-6.26, 2.96, 6.75], [-6.27, 1.42, 7.97], [-6.27, 4.49, 7.98], [-0.01, 5.91, 9.5], [-8.36, 2.96, 9.52], [-6.27, 0.0, 9.51], [-6.27, 4.44, 10.99], [-6.27, 1.47, 11.0], [-8.34, 2.96, 12.49], [-8.35, 5.91, 12.45], [-6.26, 2.96, 12.48], [-6.26, 1.47, 13.95], [-6.27, 4.45, 13.95], [-8.34, 5.91, 15.34], [-8.32, 2.96, 15.54], [-6.27, 0.01, 15.47], [-6.28, 4.53, 17.0], [-6.26, 1.39, 17.0], [-3.5, 3.95, 29.38], [-3.5, 1.0, 29.36], [-2.1, 0.01, 26.79], [-4.89, 4.94, 26.87], [-3.49, 3.94, 24.27], [-3.49, 0.99, 24.27], [-2.09, 0.02, 20.42], [-4.76, 4.73, 21.8], [-3.57, 2.96, 18.96], [-4.05, 0.0, 18.34], [-6.29, 0.01, 29.38], [-6.29, 2.97, 29.36], [-4.89, 1.98, 26.79], [-7.67, 1.0, 26.87], [-6.28, 0.0, 24.27], [-6.28, 2.96, 24.27], [-4.77, 1.77, 21.72], [-7.77, 1.21, 21.79], [-6.27, 0.01, 19.79], [-6.26, 2.97, 19.5], [-0.72, 1.98, 29.38], [-0.72, 4.94, 29.36], [-7.67, 3.95, 26.79], [-2.1, 2.97, 26.87], [-0.71, 1.97, 24.27], [-0.71, 4.93, 24.27], [-7.76, 4.18, 21.71], [-2.09, 2.98, 21.65], [-0.6, 2.97, 18.96], [-0.13, 0.01, 18.34]], "largest_force_eV_per_A": 0.027}, "notes_on_the_results": {"warnings": ["The joined cell has rearranged, moving an atom of Pb in LiPb by 1.4 Å, and another search could end elsewhere."]}, "run_times": ["structure search with the learned potential PET-MAD and D3 (70 atoms): 151 s on 16 vCPUs (Intel Xeon).", "r²SCAN+rVV10 relaxation of a slab in our DFT code, 7 runs (30 to 70 atoms): 50 to 223 s each on 16 vCPUs (AMD EPYC, Intel Xeon).", "r²SCAN+rVV10 single point of a slab in our DFT code, 7 runs (30 to 70 atoms): 16 to 175 s each on 16 vCPUs (AMD EPYC)."]}